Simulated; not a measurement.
{"formula": "Be2(BO3)(OH)·H2O", "space_group": "P1", "property": "spin–orbit splittings at the band edges", "method": {"name": "r²SCAN with spin–orbit coupling", "program": "dft", "known_error": "In our tests on 11 semiconductors with no atom heavier than tellurium, r²SCAN's split-off energies were typically 5% under the measured ones (in Carrier and Wei, arXiv:cond-mat/0403409), while its gaps are usually too narrow, and its spin splittings have had only one test against measurement (Sakano et al., arXiv:1205.3005)."}, "notes": ["The bands, and so the gap, were made self-consistent with spin–orbit coupling, with no atom moved.", "Coordinates of k are in the reciprocal axes of the conventional cell.", "The remaining notes are on the crystal's structure and ground state.", "The gap in r²SCAN+rVV10 is typically 20 to 30% too narrow, by our tests."], "values": {"r²SCAN_gap_without_the_coupling_eV": 6.22, "r²SCAN_gap_with_the_coupling_eV": 6.22, "valence_top_at": "zone-boundary point k = (0, 0.5, 0)", "conduction_bottom_at": "Γ", "valence_spin_splitting_meV": 0, "valence_spin_splitting_coefficient_α_eV_Å": "under 0.05", "conduction_spin_splitting_meV": 0, "conduction_spin_splitting_coefficient_α_eV_Å": "under 0.05"}, "structure": {"cell": {"a": 4.413, "b": 4.427, "c": 5.241, "alpha": 91.36, "beta": 91.08, "gamma": 119.84}, "sites": [["Be", "1a", 0, 0, 0], ["Be", "1a", 0.3391, 0.678, 0.2064], ["H", "1a", 0.1253, 0.8639, 0.6099], ["H", "1a", 0.2359, 0.4684, 0.583], ["H", "1a", 0.7478, 0.8681, 0.6072], ["B", "1a", 0.6704, 0.3404, 0.0981], ["O", "1a", 0.3456, 0.6987, 0.5123], ["O", "1a", 0.3617, 0.0321, 0.1011], ["O", "1a", 0.6708, 0.6499, 0.101], ["O", "1a", 0.9797, 0.3398, 0.0917], ["O", "1a", 0.9941, 0.9798, 0.6845]], "relaxed_in": "r²SCAN+rVV10", "starting_structure": "a calculated one from the Open Quantum Materials Database"}, "ground_state": {"method": "r²SCAN+rVV10", "program": "dft", "energy_above_hull_meV_per_atom": 0, "magnetic_order": "none"}, "notes_on_the_results": {"notes": ["Without the coupling, neither edge is a threefold level that lies clear of the other bands, so no split-off energy is given.", "Spins at the valence edge: the band's two branches lie within 1 meV of each other. Near the zone-boundary point k = (0, 0.5, 0) they have no splitting that is linear in k, or one with a coefficient under 0.05 eV Å.", "Spins at the conduction edge: the band's two branches lie within 1 meV of each other. Near Γ they have no splitting that is linear in k, or one with a coefficient under 0.05 eV Å."]}, "run_times": {"this_property": ["r²SCAN single point (11 atoms, 120 k-points): 7 s on 4 vCPUs (AMD EPYC).", "r²SCAN single point (11 atoms, 504 k-points): 9 s on 16 vCPUs (AMD EPYC).", "r²SCAN single point with band energies (11 atoms, 120 k-points, bands at 325 k-points): 8 s on 16 vCPUs (AMD EPYC).", "r²SCAN single point with band energies (11 atoms, 120 k-points, bands at 14 k-points): 8 s on 4 vCPUs (AMD EPYC).", "r²SCAN+SOC single point with band energies (11 atoms, 120 k-points, with a search for the band edges over many further k-points): 13 s on 16 vCPUs (AMD EPYC).", "Together these used 9.0 vCPU-minutes."]}}